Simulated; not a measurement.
{"formula": "Ba2MoO5", "space_group": "P1", "property": "relaxed structure and formation energy", "method": {"name": "r²SCAN", "program": "dft", "known_error": "On oxides and halides in our tests, it missed measured formation enthalpies by 0.07 eV per atom and volumes by 1% on average. Its competing phases and elements may have used any of our builds. Put on one zero, their energies agreed within 0.13 meV per atom in nine of ten, but about one magnetic run in fifty ended in another state."}, "notes": ["A learned potential took the relaxation's first steps, and DFT finished it. No distortion of lower symmetry was looked for, except any that an order of spins or orbitals brings, so the crystal may be unstable against one.", "The hull is built from a list of measured and predicted phases of these elements, in the same method. Most of those were relaxed by a learned potential and then loosely by DFT, which in a few left the potential's cell as it was.", "In our tests the cohesive energies of 22 transition metals missed by 0.4 eV per atom on average, and a compound carries its elements' errors in proportion.", "A label such as Ba1 counts that element's sites, in the structure's order.", "The formation energy is relative to bcc Ba, bcc Mo and O₂ molecules.", "The gap in r²SCAN is typically 20 to 30% too narrow, by our tests."], "structure": {"cell": {"a": 4.436, "b": 11.704, "c": 11.982, "alpha": 90, "beta": 90.26, "gamma": 90.21}, "sites": [["Ba", "1a", 0, 0, 0], ["Ba", "1a", 0.0018, 0.0304, 0.3561], ["Ba", "1a", 0.0064, 0.53, 0.2794], ["Ba", "1a", 0.0198, 0.5007, 0.6353], ["Ba", "1a", 0.5083, 0.2306, 0.1346], ["Ba", "1a", 0.5209, 0.7013, 0.8562], ["Ba", "1a", 0.5223, 0.2012, 0.779], ["Ba", "1a", 0.5331, 0.7308, 0.5002], ["Mo", "1a", 0.1089, 0.929, 0.695], ["Mo", "1a", 0.4198, 0.8022, 0.1953], ["Mo", "1a", 0.4245, 0.3026, 0.4403], ["Mo", "1a", 0.9354, 0.4287, 0.9403], ["O", "1a", 0.0115, 0.8873, 0.5569], ["O", "1a", 0.0146, 0.8332, 0.8061], ["O", "1a", 0.0149, 0.1179, 0.1749], ["O", "1a", 0.021, 0.5733, 0.9057], ["O", "1a", 0.0226, 0.0733, 0.7291], ["O", "1a", 0.0281, 0.618, 0.4603], ["O", "1a", 0.0247, 0.8067, 0.1957], ["O", "1a", 0.0287, 0.3331, 0.8292], ["O", "1a", 0.0295, 0.3083, 0.4399], ["O", "1a", 0.0326, 0.3876, 0.0785], ["O", "1a", 0.504, 0.9239, 0.696], ["O", "1a", 0.5073, 0.1579, 0.4064], ["O", "1a", 0.5111, 0.1128, 0.9597], ["O", "1a", 0.508, 0.658, 0.2298], ["O", "1a", 0.5139, 0.8979, 0.3067], ["O", "1a", 0.5174, 0.3976, 0.3284], ["O", "1a", 0.5162, 0.8441, 0.0575], ["O", "1a", 0.5225, 0.6134, 0.6753], ["O", "1a", 0.5251, 0.3447, 0.578], ["O", "1a", 0.5402, 0.4228, 0.9394]], "relaxed_in": "r²SCAN", "before_relaxation": {"source": "a calculated one from the Alexandria database", "space_group": "P1", "cell": {"a": 4.471, "b": 11.901, "c": 12.264, "alpha": 90, "beta": 90.22, "gamma": 90.16}, "sites": [["Ba", "1a", 0, 0, 0], ["Ba", "1a", 0.0025, 0.0274, 0.3525], ["Ba", "1a", 0.0077, 0.527, 0.2815], ["Ba", "1a", 0.0187, 0.5004, 0.634], ["Ba", "1a", 0.506, 0.2295, 0.1333], ["Ba", "1a", 0.5178, 0.7031, 0.8525], ["Ba", "1a", 0.5204, 0.2029, 0.7813], ["Ba", "1a", 0.5306, 0.7296, 0.5], ["Mo", "1a", 0.1022, 0.9323, 0.6929], ["Mo", "1a", 0.4247, 0.7974, 0.1931], ["Mo", "1a", 0.4283, 0.298, 0.4409], ["Mo", "1a", 0.9364, 0.4321, 0.9409], ["O", "1a", 0.006, 0.8903, 0.5555], ["O", "1a", 0.01, 0.8362, 0.8038], ["O", "1a", 0.0121, 0.1186, 0.1737], ["O", "1a", 0.0188, 0.5772, 0.9066], ["O", "1a", 0.0199, 0.0773, 0.7267], ["O", "1a", 0.0254, 0.6186, 0.4602], ["O", "1a", 0.0262, 0.8025, 0.1936], ["O", "1a", 0.0278, 0.3359, 0.8301], ["O", "1a", 0.0298, 0.3043, 0.4404], ["O", "1a", 0.0322, 0.3906, 0.0784], ["O", "1a", 0.5006, 0.9264, 0.6938], ["O", "1a", 0.5081, 0.1527, 0.4072], ["O", "1a", 0.5092, 0.111, 0.9597], ["O", "1a", 0.5097, 0.6527, 0.2274], ["O", "1a", 0.5164, 0.8938, 0.3042], ["O", "1a", 0.5195, 0.3936, 0.3295], ["O", "1a", 0.5195, 0.8398, 0.056], ["O", "1a", 0.5215, 0.6114, 0.6739], ["O", "1a", 0.5263, 0.3404, 0.5781], ["O", "1a", 0.5379, 0.4256, 0.94]]}}, "values": {"formation_energy_eV_per_atom": -2.746, "energy_above_hull_meV_per_atom": 77, "cohesive_energy_eV_per_atom": 5.73, "band_gap_eV": 2.59, "gap_is_direct": false, "least_direct_gap_eV": 2.72, "density_g_per_cm3": 4.81, "volume_Å3_per_atom": 19.44, "magnetic_order": "none", "dimensions_of_bonding": 3, "is_polar": true, "nearest_neighbours_Å": {"Mo–O": 1.75, "Ba–O": 2.4}, "neighbours": {"Ba1, Ba4, Ba5 and Ba8": "8 O at 2.51 to 3.37 Å", "Ba2, Ba3, Ba6 and Ba7": "7 O (1 at 2.40 and 6 at 2.72 to 3.25 Å) [1 more O at 3.39 to 3.41 Å]", "Mo1, Mo2, Mo3 and Mo4": "4 O at 1.75 to 1.79 Å [MoO₄ tetrahedron, angles 102 to 118°]", "O1, O2, O8, O10, O15, O16, O17 and O19": "1 Mo at 1.78 to 1.79 Å and 3 Ba at 2.72 to 3.04 Å", "O3, O6, O13 and O18": "4 Ba at 2.40 to 2.67 Å", "O4, O5, O12 and O14": "1 Mo at 1.78 Å and 3 Ba (2 at 2.73 to 2.75 and 1 at 3.35 to 3.37 Å)", "O7, O9, O11 and O20": "1 Mo at 1.75 Å and 2 Ba at 3.23 to 3.26 Å"}, "shortest_distances_of_other_pairs_Å": {"Ba–Mo": 3.76, "Ba–Ba": 3.81}, "lowest_mixture_of_other_formulas": [{"formula": "Ba3Mo2O9", "space_group": "R-3c", "share_of_atoms": 0.583, "formation_energy_eV_per_atom": -2.788, "structure_is_by_analogy": true}, {"formula": "Ba3MoO6", "space_group": "P2_1/c", "share_of_atoms": 0.417, "formation_energy_eV_per_atom": -2.787, "structure_is_from": "Alexandria"}], "energy_above_that_mixture_meV_per_atom": 42}, "notes_on_the_results": {"notes": ["Through its 7 to 8 O, each Ba shares edges with 7 to 9 Ba and 1 to 2 Mo, and corners with 1 to 4 Mo. Through its 4 O, each Mo shares edges with 3 Ba, and corners with 5 Ba.", "The crystal lies 77 meV per atom above another structure of this formula, one built by analogy with a form of Ba₂IrO₅, in space group Pna2_1. That structure has a formation energy of −2.823 eV per atom and 15.5 Å³ per atom, and is listed with 32 atoms in its primitive cell. On its own mesh of k-points, that structure's gap is 3.1 eV in r²SCAN.", "No moments survive from a start with parallel spins.", "The band gap is indirect, from a point near k = (0.46, 0.28, 0.11) to Γ. The least direct gap lies at Γ. Here k is in the reciprocal axes of the conventional cell."]}, "run_times": {"relaxation_and_ground_state": ["The learned potential PET-MAD, first guess at the structure, which DFT may not use (32 atoms): 15 s on 4 vCPUs (Intel Xeon).", "r²SCAN single point, 2 runs (32 atoms): 69 s (16 k-points, spin-polarised) and 90 s (81 k-points) on 4 vCPUs.", "r²SCAN relaxation (32 atoms, 16 k-points, 6 steps): 4.0 min on 4 vCPUs (AMD EPYC 7R43).", "r²SCAN single point with band energies, 2 runs (32 atoms, 16 k-points): 37 s (bands at 38 k-points) and 85 s (bands at 57 k-points) on 16 vCPUs.", "r²SCAN single point with band energies (32 atoms, 16 k-points, bands at 45 k-points): 4 s on one H100 GPU.", "Together these used 60 vCPU-minutes and 4 s of an H100."]}}